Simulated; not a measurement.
{"material": "W(110) on In₂O₃(11−20) (corundum structure)", "family": "metal films on oxides and halides", "design": {"metal": "W(110)", "substrate": "rh-In2O3(11-20)"}, "interface": "W(110) on In₂O₃(11−20) (corundum structure)", "metal_structure": "bcc", "model": "A clean film on a clean face, at 0 K. It is strained to a common cell with at least six of its atoms to a layer, and never to a smaller one or a multiple of that, even where the two lattices match, so it usually meets the face at many different sites. The work of adhesion is the work to part them, or twice the metal's surface energy if that is less. The contact angle follows from it by the Young–Dupré equation.", "method": "r²SCAN+rVV10 with PAW at 450 eV, in the DFT code. The learned potential PET-MAD searched for the face's reconstruction and the film's placing, and DFT relaxed the lowest that it found, with the ceramic's lower half held and the film's outer layers rigid. There is no dipole correction. Each material's crystal and surface energy, and an insulator's band edges, were calculated once beforehand, and aren't among this design's timed runs.", "check_against_measurements": {"summary": "The work of adhesion was compared with published wetting, mostly read at second hand (Harding 1970, Ogino 1973, Li 1992, Gladkikh 2015, and others). Nearly all is of liquid drops, whose works were divided by 0.78, the median ratio of the liquids' measured tensions to the calculated surface energies. On 46 pairs, changes were 0.73 J/m² off, against 0.84 for predicting none, but changes of substrate alone were no better than predicting none, and Fe, Co and Ni on silica came out about 1 J/m² too low. So the least change is supported only for a change of metal. A single contact angle, fitted to all pairs, does better, at 0.60. Pairs that reacted in the laboratory were left out, though some are allowed here, such as Ti on MgO. The angle was not scored, and the height and the barrier are unchecked. Three pairs that were found later, on Y₂O₃ and BaTiO₃, were missed by 0.4 to 0.6 J/m², and leave those figures nearly as they are. Only 16 of the listed crystals were compared, so the rest are unchecked, as are films of Sb, Bi and compounds.", "properties": {"work of adhesion": {"bar": "missed, with an error in a change of 0.73 J/m² where at most 0.45 was allowed, and 73% of signs right where 80% were needed", "least_change_taken_as_resolved": "0.8 J/m²"}}, "failed": {"a work of adhesion's change between two substrates": "an error in a change of 0.68 J/m², against a bar of 0.45 and 0.60 for predicting no change"}}, "warnings": ["A barrier below about 1 eV may be no barrier at all, since r²SCAN's Fermi level stops near its own conduction edge, which lies up to 0.8 eV below HSE06's."], "caution": "Some of these results are doubtful; see the notes after them.", "work_of_adhesion_J_per_m2": 3.38, "work_to_part_J_per_m2": 3.38, "work_to_part_before_sides_relax_J_per_m2": 7.05, "work_to_part_by_PET_MAD_J_per_m2": 2.51, "given_back_as_sides_relax_J_per_m2": {"film": 0.15, "ceramic": 3.52}, "contact_angle_degrees": 98, "metal_surface_energy_J_per_m2": 3.91, "ceramic_surface_energy_mean_of_both_faces_J_per_m2": 1.7, "first_layer_above_highest_ceramic_atom_angstrom": 1.18, "first_layer_to_nearest_ceramic_atom": {"W–O": {"least_angstrom": 1.99, "mean_angstrom": 2.28, "film_atoms": 13, "film_atoms_near_the_least": 11, "near_means_within_angstrom": 0.35}, "W–In": {"least_angstrom": 2.83, "mean_angstrom": 3.05, "film_atoms": 13, "film_atoms_near_the_least": 10, "near_means_within_angstrom": 0.35}}, "in_the_top_angstrom_of_a_cell_of_the_bare_face": "3 O and 4 In", "area_angstrom2": 92.0, "film_principal_strains": [0.0284, -0.0267], "angle_as_laid_between_film_shortest_in_plane_bond_and_face_shortest_repeat_degrees": 41.2, "k_mesh": [3, 3, 1], "electron_barrier_with_HSE06_edges_eV": -0.8, "ceramic_HSE06_gap_on_its_mesh_eV": 2.8, "barrier_range_over_the_middle_atoms_eV": 0.83, "barrier_definition": "The bulk's HSE06 conduction edge, lined up on the electrostatic potential at the slab's middle atoms, less the slab's r²SCAN+rVV10 Fermi level. The range is the span of those atoms' line-ups. That span is between single sites of a thin, relaxed slab, and isn't the mean's error. In 173 test designs the innermost atoms alone moved the mean by at most about 0.25 eV.", "bulk_HSE06_and_r2SCAN_edges_seconds_on_16_CPUs": 55, "structure_relaxed_by_PET_MAD": {"cell_angstrom": [[-7.578, 5.765, 0.0], [-8.373, -5.765, 0.0], [0.0, 0.0, 26.964]], "elements": ["O", "O", "O", "O", "O", "O", "In", "In", "In", "In", "In", "In", "In", "In", "O", "O", "O", "O", "O", "O", "O", "O", "O", "O", "O", "O", "In", "In", "In", "In", "In", "In", "In", "In", "O", "O", "O", "O", "O", "O", "O", "O", "O", "O", "O", "O", "In", "In", "In", "In", "In", "In", "In", "In", "O", "O", "O", "O", "O", "O", "W", "W", "W", "W", "W", "W", "W", "W", "W", "W", "W", "W", "W", "W", "W", "W", "W", "W", "W", "W", "W", "W", "W", "W", "W", "W", "W", "W", "W", "W", "W", "W", "W", "W", "W", "W", "W", "W", "W", "W", "W", "W", "W", "W", "W", "W", "W", "W", "W", "W", "W", "W"], "positions_angstrom": [[-3.057, -0.058, 5.5], [-11.032, -0.058, 5.5], [-4.689, 2.638, 5.596], [-5.086, -3.127, 5.596], [-7.332, 3.884, 5.654], [-7.729, -1.881, 5.654], [-2.963, 1.767, 6.477], [-10.938, 1.767, 6.477], [-9.262, -0.846, 6.415], [-1.286, -0.846, 6.415], [-12.759, -1.184, 6.22], [-4.784, -1.184, 6.22], [-6.691, 2.103, 6.447], [-7.089, -3.662, 6.447], [-11.034, -2.055, 7.247], [-3.059, -2.055, 7.247], [-9.149, -4.437, 6.888], [-8.752, 1.328, 6.888], [-5.852, 0.238, 7.271], [-13.828, 0.238, 7.271], [-5.773, 2.942, 8.182], [-6.17, -2.822, 8.182], [-8.871, -0.872, 8.562], [-8.474, 4.892, 8.562], [-3.111, 0.86, 8.458], [-11.086, 0.86, 8.458], [-6.526, 4.527, 9.194], [-6.923, -1.238, 9.194], [-5.04, 1.238, 9.194], [-13.016, 1.238, 9.194], [-9.425, -4.527, 9.194], [-9.028, 1.238, 9.194], [-10.911, -1.238, 9.194], [-2.935, -1.238, 9.194], [-7.088, 0.824, 9.999], [-7.504, -4.933, 10.022], [-12.837, -0.84, 10.093], [-4.842, -0.84, 10.057], [-10.141, -2.898, 10.366], [-9.814, 2.859, 10.452], [-2.016, 0.017, 10.856], [-9.962, 0.022, 10.906], [-4.707, 2.068, 11.174], [-12.68, 2.032, 11.16], [-6.877, 3.565, 11.011], [-7.288, -2.052, 11.138], [-2.774, 1.702, 11.788], [-10.816, 1.538, 12.083], [-8.785, -1.108, 12.267], [-8.67, 4.172, 11.719], [-13.442, -1.652, 11.996], [-5.256, -1.656, 12.016], [-6.634, 1.342, 12.088], [-14.735, 1.662, 12.011], [-11.382, -1.958, 13.38], [-9.743, 4.483, 13.534], [-9.743, -4.134, 13.455], [-8.108, 2.695, 13.168], [-3.834, 0.845, 13.568], [-12.89, 0.346, 13.531], [-15.33, 6.042, 14.747], [-13.634, 3.9, 14.777], [-11.913, 1.698, 14.775], [-17.769, 5.095, 14.745], [-16.091, 2.891, 14.696], [-14.46, 0.79, 14.796], [-12.832, -1.416, 14.764], [-18.704, 2.197, 14.845], [-16.876, -0.062, 14.778], [-15.26, -2.319, 14.71], [-21.274, 1.291, 14.88], [-11.232, 4.882, 14.791], [-9.491, 2.648, 14.683], [-7.423, 1.949, 16.968], [-13.288, 5.483, 17.014], [-11.58, 3.266, 17.014], [-9.891, 1.048, 16.968], [-15.772, 4.595, 16.974], [-14.09, 2.372, 16.986], [-12.395, 0.163, 16.991], [-18.295, 3.728, 16.999], [-16.615, 1.496, 17.001], [-14.921, -0.731, 17.003], [-20.839, 2.826, 17.034], [-19.131, 0.602, 17.009], [-17.443, -1.61, 16.952], [-15.38, 6.152, 19.229], [-13.693, 3.934, 19.229], [-12.005, 1.717, 19.229], [-17.896, 5.265, 19.229], [-16.208, 3.048, 19.229], [-14.52, 0.83, 19.229], [-12.832, -1.387, 19.229], [-18.723, 2.161, 19.229], [-17.035, -0.056, 19.229], [-15.348, -2.274, 19.229], [-21.238, 1.274, 19.229], [-11.178, 4.821, 19.229], [-9.49, 2.604, 19.229], [-7.389, 1.939, 21.464], [-13.279, 5.486, 21.464], [-11.591, 3.269, 21.464], [-9.904, 1.052, 21.464], [-15.794, 4.6, 21.464], [-14.106, 2.382, 21.464], [-12.419, 0.165, 21.464], [-18.309, 3.713, 21.464], [-16.622, 1.496, 21.464], [-14.934, -0.722, 21.464], [-20.824, 2.826, 21.464], [-19.137, 0.609, 21.464], [-17.449, -1.608, 21.464]]}, "structure_relaxed_by_DFT": {"cell_angstrom": [[-7.578, 5.765, 0.0], [-8.373, -5.765, 0.0], [0.0, 0.0, 26.964]], "elements": ["O", "O", "O", "O", "O", "O", "In", "In", "In", "In", "In", "In", "In", "In", "O", "O", "O", "O", "O", "O", "O", "O", "O", "O", "O", "O", "In", "In", "In", "In", "In", "In", "In", "In", "O", "O", "O", "O", "O", "O", "O", "O", "O", "O", "O", "O", "In", "In", "In", "In", "In", "In", "In", "In", "O", "O", "O", "O", "O", "O", "W", "W", "W", "W", "W", "W", "W", "W", "W", "W", "W", "W", "W", "W", "W", "W", "W", "W", "W", "W", "W", "W", "W", "W", "W", "W", "W", "W", "W", "W", "W", "W", "W", "W", "W", "W", "W", "W", "W", "W", "W", "W", "W", "W", "W", "W", "W", "W", "W", "W", "W", "W"], "positions_angstrom": [[-3.057, -0.058, 5.5], [-11.032, -0.058, 5.5], [-4.689, 2.638, 5.596], [-5.086, -3.127, 5.596], [-7.332, 3.884, 5.654], [-7.729, -1.881, 5.654], [-2.963, 1.767, 6.477], [-10.938, 1.767, 6.477], [-9.262, -0.846, 6.415], [-1.286, -0.846, 6.415], [-12.759, -1.184, 6.22], [-4.784, -1.184, 6.22], [-6.691, 2.103, 6.447], [-7.089, -3.662, 6.447], [-11.034, -2.055, 7.247], [-3.059, -2.055, 7.247], [-9.149, -4.437, 6.888], [-8.752, 1.328, 6.888], [-5.852, 0.238, 7.271], [-13.828, 0.238, 7.271], [-5.773, 2.942, 8.182], [-6.17, -2.822, 8.182], [-8.871, -0.872, 8.562], [-8.474, 4.892, 8.562], [-3.111, 0.86, 8.458], [-11.086, 0.86, 8.458], [-6.526, 4.527, 9.194], [-6.923, -1.238, 9.194], [-5.04, 1.238, 9.194], [-13.016, 1.238, 9.194], [-9.425, -4.527, 9.194], [-9.028, 1.238, 9.194], [-10.911, -1.238, 9.194], [-2.935, -1.238, 9.194], [-7.089, 0.824, 10.0], [-7.499, -4.931, 9.997], [-12.837, -0.847, 10.085], [-4.851, -0.848, 10.048], [-10.139, -2.895, 10.359], [-9.825, 2.859, 10.459], [-2.019, 0.025, 10.86], [-9.968, 0.027, 10.899], [-4.708, 2.035, 11.173], [-12.683, 2.032, 11.155], [-6.878, 3.553, 10.994], [-7.313, -2.062, 11.139], [-2.761, 1.722, 11.789], [-10.821, 1.532, 12.068], [-8.76, -1.062, 12.285], [-8.662, 4.177, 11.702], [-13.44, -1.686, 11.978], [-5.272, -1.676, 11.995], [-6.628, 1.314, 12.102], [-14.759, 1.646, 11.988], [-11.361, -1.979, 13.34], [-9.707, 4.493, 13.525], [-9.71, -4.123, 13.459], [-8.088, 2.698, 13.15], [-3.799, 0.86, 13.571], [-12.872, 0.37, 13.486], [-15.297, 6.072, 14.709], [-13.604, 3.922, 14.755], [-11.895, 1.713, 14.744], [-17.752, 5.116, 14.742], [-16.073, 2.924, 14.712], [-14.429, 0.803, 14.741], [-12.811, -1.392, 14.725], [-18.695, 2.229, 14.819], [-16.871, -0.031, 14.762], [-15.227, -2.306, 14.699], [-21.245, 1.289, 14.876], [-11.209, 4.884, 14.775], [-9.48, 2.664, 14.664], [-7.393, 1.957, 16.942], [-13.267, 5.497, 16.986], [-11.551, 3.276, 16.982], [-9.861, 1.065, 16.934], [-15.749, 4.602, 16.949], [-14.059, 2.383, 16.956], [-12.374, 0.173, 16.948], [-18.274, 3.732, 16.97], [-16.592, 1.513, 16.963], [-14.894, -0.723, 16.958], [-20.802, 2.832, 16.988], [-19.099, 0.602, 16.974], [-17.412, -1.599, 16.926], [-15.358, 6.162, 19.202], [-13.67, 3.945, 19.202], [-11.982, 1.728, 19.202], [-17.873, 5.275, 19.202], [-16.185, 3.058, 19.202], [-14.497, 0.841, 19.202], [-12.81, -1.376, 19.202], [-18.7, 2.171, 19.202], [-17.012, -0.046, 19.202], [-15.325, -2.263, 19.202], [-21.215, 1.284, 19.202], [-11.155, 4.832, 19.202], [-9.467, 2.614, 19.202], [-7.366, 1.949, 21.437], [-13.256, 5.497, 21.437], [-11.569, 3.28, 21.437], [-9.881, 1.062, 21.437], [-15.771, 4.61, 21.437], [-14.084, 2.393, 21.437], [-12.396, 0.176, 21.437], [-18.286, 3.723, 21.437], [-16.599, 1.506, 21.437], [-14.911, -0.711, 21.437], [-20.802, 2.836, 21.437], [-19.114, 0.619, 21.437], [-17.426, -1.598, 21.437]]}, "notes_on_the_results": {"known_limit": "The size of a negative barrier is unsure. Such a value says only that this method finds no barrier, with r²SCAN+rVV10's Fermi level above even HSE06's bulk conduction edge. Electrons can then enter the ceramic and bend its bands over 1 to 3 nm, so the value depends on the depth at which it's read, which here is the middle of a thin slab. On TiO₂ and titanates, and less so on NaTaO₃ and WO₃, a negative value may come more from the line-up than from bending, as it depends on which atoms place the edge. Which atoms place the edge correctly wasn't established.", "warnings": ["The ceramic's top, from which the height is taken, is at its highest O, and 0.68 Å above the bare face's. Of the atoms in its outer 1 Å, 6 of 6 O have risen by 0.41 to 0.73 Å, 2 of 8 In have risen by 0.13 to 0.35 Å and 3 of 8 In have sunk by 0.10 to 0.38 Å. The rest have kept their heights within 0.1 Å.", "Relaxed from where they part, the two sides would give 3.43 J/m². The work to part is less, since a side lies lower when it's relaxed as it was first made."]}, "run_times": ["search of a film's placings with PET-MAD (112 atoms): 171 s on 16 vCPUs (AMD EPYC).", "r²SCAN+rVV10 relaxation of a slab, 6 runs (52 to 112 atoms): 34 to 1,277 s each on 16 vCPUs (AMD EPYC).", "r²SCAN+rVV10 levels of a slab (112 atoms): 72 s on 16 vCPUs (AMD EPYC)."]}